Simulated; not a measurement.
{"formula": "Sc4Rh2CuAg", "space_group": "R-3m", "property": "electric field gradients and quadrupole couplings", "method": {"name": "r²SCAN", "program": "dft", "known_error": "In our tests on 74 crystals, 83 quadrupole couplings of various elements lay typically 10% from the measured ones, and within 25% four times in five, though small ones can be far off."}, "notes": ["The gradients are for atoms at rest. Vzz is the tensor's principal value of largest size. A coupling is the size of eQVzz/h, for the isotope's tabulated quadrupole moment Q (Stone, IAEA, INDC(NDS)-0833, 2021). A site's number counts its element's sites in the structure's order."], "caution": "Some of these results are doubtful; see the notes after them.", "structure": {"cell": {"a": 4.617, "c": 22.693}, "sites": [["Sc", "6c", 0, 0, 0.1218], ["Sc", "6c", 0, 0, 0.3723], ["Rh", "6c", 0, 0, 0.2502], ["Cu", "3a", 0, 0, 0], ["Ag", "3b", 0, 0, 0.5]], "relaxed_in": "r²SCAN", "starting_structure": "a calculated one from the Alexandria database"}, "values": {"sites": {"Sc1": {"Vzz_1e21_V_per_m2": 0.26, "asymmetry": 0.0, "isotope": "45Sc", "quadrupole_coupling_size_MHz": 1.38, "highest_NQR_line_MHz": 0.295}, "Sc2": {"Vzz_1e21_V_per_m2": -0.28, "asymmetry": 0.0, "isotope": "45Sc", "quadrupole_coupling_size_MHz": 1.51, "highest_NQR_line_MHz": 0.324}, "Rh": {"Vzz_1e21_V_per_m2": -0.38, "asymmetry": 0.0}, "Cu": {"Vzz_1e21_V_per_m2": 0.44, "asymmetry": 0.0, "Vzz_axis": "along c (towards a neighbouring Sc)", "isotope": "63Cu", "quadrupole_coupling_size_MHz": 2.36, "highest_NQR_line_MHz": 1.18}, "Ag": {"Vzz_1e21_V_per_m2": -1.16, "asymmetry": 0.0}}}, "ground_state": {"method": "r²SCAN", "program": "dft", "energy_above_hull_meV_per_atom": 32, "magnetic_order": "none"}, "notes_on_the_results": {"notes": ["By Löwdin's projections, Cu's d orbitals hold 9.70 electrons, and dxy + dx²−y² − (dxz + dyz)/2 − dz² is 0.00, with z along the axis of Vzz. These counts move charge from anions to cations, so they compare only between sites with like neighbours, and to about 0.03 electron. A positive imbalance makes Vzz more positive, but uneven p orbitals, which aren't counted, often outweigh it.", "At Sc1, Sc2, Rh and Ag, a coarser mesh of k-points may change the gradient by up to a quarter, or by 0.04 × 10²¹ V/m² where it is small."]}, "run_times": {"this_property": ["r²SCAN single point with electric field gradients (8 atoms, 2,916 k-points): 14 s on 16 vCPUs (AMD EPYC).", "r²SCAN single point with electric field gradients (8 atoms, 1,372 k-points): 29 s on 4 vCPUs (AMD EPYC).", "r²SCAN single point (8 atoms, 784 k-points): 25 s on 4 vCPUs (AMD EPYC).", "Together these used 7.3 vCPU-minutes."]}}